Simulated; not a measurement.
{"material": "amorphous SiO₂/largely crystalline HfO₂ with an oxide layer of 75% Y and 25% Eu", "family": "dipole layers between amorphous silica and largely crystalline hafnia", "design": {"dopant": "Y", "codopant": "Eu", "share": 25}, "added_cations_1e14_per_cm2": {"Eu": 1.81, "Y": 5.44}, "method": "Learned potentials made this structure. NEP89 quenched the two films, and PET-MAD relaxed them, and then, with every mass set to 25 u, melted the middle of the stack at 5000 K, held it at 3200 K for 4.5 ps, cooled it to 1400 K in 9 ps and then to 100 K, and relaxed it. r²SCAN in VASP at 420 eV (PAW, Γ point, dipole correction) then relaxed it for up to 12 steps, towards 0.12 eV/Å. Atoms tagged 0 stayed where the potentials put them, and those tagged 2 moved as one body. A threshold shift is the vacuum step of a blank, which is the same stack with a layer of HfO₂, less this stack's. The learned potential is poor for open 4f shells, so it melted Y in place of Eu, and only the DFT relaxation tells the two apart. There Eu is trivalent, with its 4f electrons held in the core, so their levels are left out of the gap. Our DFT code has no PAW file of Eu, Gd or Yb with 4f in the core, so VASP calculated these cells. The undoped ones are our DFT code's.", "check_against_measurements": "This method missed its check: for six elements, differences between mean shifts were 0.32 V off, where 0.25 was allowed and predicting no change gives 0.44. That supports a large change's direction, and not its size. The other quantities are unchecked. No measured shift was compared for Eu. Measured with Y alone, in other stacks: −0.14 V for 0.1 nm of its oxide, and −0.22 V for 0.7 nm (Zheng et al., IEEE Transactions on Electron Devices, 2022).", "limits": "There is no silicon channel, gate metal or fixed charge, and the layer was put at the interface by hand. The potentials have no explicit long-range electrostatics. PET-MAD's energies favour large dipoles more than r²SCAN's do, so it probably exaggerates differences between layers. The slab's free faces can set its gap. The melt's height is fixed by an assumed volume for each oxide, which the added thickness mostly repeats.", "note": "This is one small glass. Its step scatters from glass to glass by 0.6 to 1.2 V, depending on the layer, so only the mean of many is a prediction. A state's shares are of its weight inside VASP's PAW spheres, and another division would give other shares.", "zero_of_the_shifts": "The blank only adds HfO₂ to HfO₂, which should shift nothing, yet its vacuum step lies 0.26 ± 0.05 V from that of the stack with no layer, for an unknown cause. So the zero of these shifts is unsure by about that much, and those from the blank were mostly more negative than the measured ones.", "threshold_shift_of_all_cells_V": {"mean": -0.601, "standard_error": 0.073, "cells": 128, "mean_from_the_stack_with_no_layer": -0.336}, "r2SCAN": {"vacuum_step_hafnia_less_silica_eV": -0.957, "slab_gap_eV": 4.327, "highest_filled_state_shares": {"O": 0.9, "Si": 0.0, "Hf": 0.09, "Y": 0.01, "Eu": 0.0}, "lowest_empty_state_shares": {"O": 0.23, "Si": 0.01, "Hf": 0.52, "Y": 0.18, "Eu": 0.05}, "threshold_shift_V": -0.011, "largest_force_left_eV_per_angstrom": 0.229, "dopants": {"Eu": {"effective_coordination_number": 4.84, "oxygen_bond_angstrom": 2.28, "share_of_its_oxygens_on_Si": 0.36, "share_of_its_oxygens_on_Hf": 0.73}, "Y": {"effective_coordination_number": 5.25, "oxygen_bond_angstrom": 2.273, "share_of_its_oxygens_on_Si": 0.42, "share_of_its_oxygens_on_Hf": 0.67}}, "Si_O_Si_bridges": 41, "oxygens_on_one_Si": 14, "O_O_bonds": 0}, "structure_from_the_learned_potentials": {"cell_angstrom": [10.5, 10.5, 29.0], "elements": "O O O Si O O Si O O Si Si Si O O Si Si O Si O Si O Si Si Si O O Si O Si O O O Si Si O O Si O O Si O O Si O O O O O O O O O O Si O Si Si O O Si O O O O O O O O Si O O O O Hf Hf O O O O O O O O Hf Hf O O Hf O O O Hf O O O O Hf Hf O O O O Hf O Hf O O O Hf O Hf Hf O O O O O Hf Hf Hf O O O Hf Hf O O Hf O Hf O O O Hf O Hf O O O O Hf O Hf O Y O Y Y Eu O O O O O Y Eu Y O O O O Y O O", "tags": "01101111001111000100001000001101110101111011110100001100111001111000101021211221222121121211111111222211122221221211122112212211122222112112221111111111111111111111", "positions_angstrom": [[9.99, 1.163, 5.209], [6.443, 1.227, 10.727], [5.391, 4.71, 11.45], [6.334, 0.602, 6.999], [10.101, 8.157, 9.201], [7.663, 5.297, 12.662], [9.232, 2.634, 13.443], [10.304, 6.987, 14.53], [8.33, 4.993, 7.702], [7.31, 4.896, 8.966], [0.478, 1.669, 9.007], [3.618, 7.684, 9.105], [8.427, 9.722, 10.521], [9.704, 1.886, 9.989], [10.016, 8.405, 7.59], [2.273, 7.023, 6.819], [2.165, 5.665, 5.921], [6.579, 5.83, 11.571], [5.89, 4.426, 8.286], [10.462, 2.546, 5.999], [2.137, 4.033, 7.991], [7.879, 7.685, 5.776], [3.765, 4.686, 11.791], [8.198, 4.75, 6.085], [9.816, 9.944, 7.089], [5.176, 10.099, 6.447], [4.969, 8.501, 6.669], [7.59, 0.715, 5.981], [3.549, 0.605, 16.518], [7.08, 6.121, 10.02], [8.616, 7.689, 7.214], [3.446, 3.146, 12.241], [9.488, 3.422, 10.437], [9.712, 8.722, 10.66], [2.608, 6.528, 8.344], [8.014, 3.818, 9.954], [9.007, 10.452, 5.764], [3.614, 5.804, 12.917], [2.812, 4.845, 10.455], [6.974, 10.398, 10.03], [3.039, 0.268, 10.781], [3.49, 7.952, 6.225], [5.109, 8.315, 11.58], [0.609, 9.521, 11.198], [0.981, 0.173, 8.95], [2.943, 0.685, 13.421], [8.546, 9.016, 5.012], [9.641, 3.49, 12.055], [6.987, 0.029, 8.364], [0.841, 7.789, 6.869], [8.214, 6.169, 5.242], [1.482, 3.083, 5.638], [4.107, 7.422, 10.63], [3.314, 9.703, 13.918], [6.249, 7.796, 5.931], [5.566, 3.624, 6.887], [1.745, 4.061, 9.546], [9.594, 7.663, 11.931], [1.684, 2.454, 9.79], [2.477, 4.132, 6.406], [10.492, 2.224, 7.581], [8.755, 9.361, 15.013], [5.857, 9.316, 10.582], [2.481, 8.798, 9.237], [6.126, 7.247, 12.212], [5.664, 2.043, 7.199], [4.088, 3.887, 6.258], [4.992, 8.235, 8.258], [1.853, 9.973, 10.127], [6.736, 4.058, 5.838], [0.153, 4.455, 9.866], [9.41, 3.754, 5.655], [3.624, 0.426, 21.974], [9.044, 0.57, 19.861], [2.212, 5.683, 22.459], [1.009, 5.073, 13.038], [2.219, 9.234, 20.272], [8.832, 2.184, 23.938], [8.834, 9.18, 23.939], [10.253, 4.226, 18.464], [1.097, 0.433, 22.173], [6.348, 3.934, 22.174], [0.775, 9.184, 23.985], [3.994, 3.546, 16.378], [10.128, 0.432, 23.566], [0.4, 9.286, 16.426], [2.622, 7.654, 18.087], [2.213, 9.183, 22.459], [4.791, 2.937, 14.633], [8.833, 5.684, 23.941], [7.95, 9.326, 20.352], [8.87, 3.888, 19.917], [0.236, 0.374, 18.725], [10.168, 2.329, 20.147], [7.782, 2.567, 16.179], [5.106, 3.914, 18.218], [3.702, 7.417, 19.738], [8.483, 7.549, 19.726], [8.876, 7.427, 21.981], [3.583, 9.181, 23.932], [8.876, 0.428, 21.982], [0.774, 2.184, 23.986], [1.271, 9.067, 18.237], [7.51, 7.369, 18.013], [9.712, 5.716, 13.101], [6.349, 0.435, 22.173], [3.623, 3.93, 21.976], [1.095, 3.933, 22.171], [4.876, 7.433, 23.56], [9.389, 4.006, 14.453], [7.464, 9.184, 22.466], [2.211, 2.184, 22.458], [2.477, 4.427, 15.41], [6.022, 2.183, 23.987], [2.777, 5.577, 20.321], [8.193, 5.638, 16.191], [2.852, 0.089, 17.935], [4.876, 0.432, 23.559], [10.128, 3.932, 23.565], [0.958, 2.432, 18.575], [2.358, 2.181, 20.269], [1.098, 7.432, 22.172], [6.349, 7.434, 22.175], [3.711, 3.751, 19.771], [4.876, 3.933, 23.56], [6.023, 5.683, 23.988], [4.883, 1.916, 19.837], [6.388, 5.589, 17.707], [7.691, 4.036, 18.255], [7.463, 2.184, 22.465], [3.581, 2.181, 23.929], [3.583, 5.684, 23.93], [0.776, 5.682, 23.985], [10.128, 7.432, 23.564], [5.199, 6.351, 19.086], [9.144, 3.914, 16.646], [3.625, 7.429, 21.974], [2.126, 8.6, 13.891], [7.95, 5.688, 20.345], [8.873, 3.931, 21.982], [7.463, 5.684, 22.467], [6.022, 9.185, 23.987], [3.757, 0.251, 19.893], [10.103, 7.89, 18.671], [9.314, 0.601, 16.284], [0.019, 2.359, 16.754], [4.544, 1.264, 11.837], [10.448, 9.121, 13.691], [6.659, 3.867, 14.454], [4.832, 9.173, 19.792], [2.604, 3.512, 18.104], [8.094, 0.528, 18.108], [10.355, 1.539, 13.878], [4.858, 1.438, 16.962], [6.468, 2.058, 18.269], [2.205, 6.29, 14.369], [9.115, 7.696, 16.417], [3.817, 9.86, 15.479], [5.421, 5.127, 16.028], [4.497, 9.227, 12.822], [7.686, 2.182, 20.27], [2.062, 2.688, 13.987], [7.708, 2.23, 13.41], [2.61, 1.778, 15.921]]}, "structure_after_r2SCAN": {"cell_angstrom": [10.5, 10.5, 29.0], "elements": "O O O Si O O Si O O Si Si Si O O Si Si O Si O Si O Si Si Si O O Si O Si O O O Si Si O O Si O O Si O O Si O O O O O O O O O O Si O Si Si O O Si O O O O O O O O Si O O O O Hf Hf O O O O O O O O Hf Hf O O Hf O O O Hf O O O O Hf Hf O O O O Hf O Hf O O O Hf O Hf Hf O O O O O Hf Hf Hf O O O Hf Hf O O Hf O Hf O O O Hf O Hf O O O O Hf O Hf O Y O Y Y Eu O O O O O Y Eu Y O O O O Y O O", "tags": "01101111001111000100001000001101110101111011110100001100111001111000101021211221222121121211111111222211122221221211122112212211122222112112221111111111111111111111", "positions_angstrom": [[9.99, 1.163, 5.209], [6.466, 1.203, 10.736], [5.421, 4.708, 11.459], [6.334, 0.602, 6.999], [10.13, 8.175, 9.193], [7.748, 5.311, 12.548], [9.264, 2.632, 13.336], [10.34, 6.998, 14.471], [8.33, 4.993, 7.702], [7.31, 4.896, 8.966], [0.499, 1.676, 8.998], [3.626, 7.677, 9.102], [8.494, 9.765, 10.506], [9.692, 1.876, 9.937], [10.016, 8.405, 7.59], [2.273, 7.023, 6.819], [2.165, 5.665, 5.921], [6.604, 5.849, 11.53], [5.89, 4.426, 8.286], [10.462, 2.546, 5.999], [2.137, 4.033, 7.991], [7.879, 7.685, 5.776], [3.769, 4.72, 11.753], [8.198, 4.75, 6.085], [9.816, 9.944, 7.089], [5.176, 10.099, 6.447], [4.969, 8.501, 6.669], [7.59, 0.715, 5.981], [3.554, 0.648, 16.356], [7.074, 6.145, 9.98], [8.616, 7.689, 7.214], [3.402, 3.182, 12.153], [9.489, 3.418, 10.376], [9.768, 8.759, 10.651], [2.608, 6.528, 8.344], [8.0, 3.818, 9.954], [9.007, 10.452, 5.764], [3.649, 5.836, 12.877], [2.819, 4.902, 10.415], [7.021, 10.39, 10.02], [3.136, 0.293, 10.691], [3.49, 7.952, 6.225], [5.163, 8.32, 11.542], [0.661, 9.573, 11.176], [1.047, 0.2, 8.918], [2.917, 0.702, 13.309], [8.546, 9.016, 5.012], [9.702, 3.465, 11.979], [6.987, 0.029, 8.364], [0.841, 7.789, 6.869], [8.214, 6.169, 5.242], [1.482, 3.083, 5.638], [4.148, 7.419, 10.616], [3.353, 9.738, 13.803], [6.249, 7.796, 5.931], [5.566, 3.624, 6.887], [1.737, 4.094, 9.54], [9.654, 7.669, 11.883], [1.668, 2.489, 9.816], [2.477, 4.132, 6.406], [10.492, 2.224, 7.581], [8.663, 9.359, 14.836], [5.965, 9.247, 10.529], [2.484, 8.778, 9.249], [6.145, 7.238, 12.219], [5.664, 2.043, 7.199], [4.088, 3.887, 6.258], [4.992, 8.235, 8.258], [1.91, 10.002, 10.104], [6.736, 4.058, 5.838], [0.133, 4.476, 9.808], [9.41, 3.754, 5.655], [3.686, 0.472, 21.731], [9.06, 0.61, 19.63], [2.274, 5.728, 22.216], [1.042, 5.143, 12.915], [2.257, 9.247, 20.043], [8.894, 2.23, 23.696], [8.896, 9.226, 23.697], [10.276, 4.271, 18.212], [1.158, 0.479, 21.931], [6.41, 3.98, 21.931], [0.836, 9.229, 23.743], [3.988, 3.564, 16.211], [10.19, 0.478, 23.323], [0.399, 9.341, 16.137], [2.585, 7.701, 17.824], [2.274, 9.228, 22.216], [4.762, 2.941, 14.472], [8.895, 5.73, 23.698], [7.995, 9.364, 20.116], [8.91, 3.939, 19.69], [0.285, 0.356, 18.621], [10.18, 2.371, 19.871], [7.689, 2.652, 16.019], [5.104, 3.98, 18.053], [3.666, 7.497, 19.486], [8.51, 7.585, 19.515], [8.938, 7.473, 21.738], [3.644, 9.226, 23.689], [8.938, 0.474, 21.74], [0.836, 2.229, 23.744], [1.236, 9.123, 17.944], [7.53, 7.362, 17.821], [9.771, 5.795, 13.004], [6.41, 0.481, 21.93], [3.685, 3.976, 21.733], [1.157, 3.978, 21.928], [4.938, 7.478, 23.318], [9.483, 3.979, 14.348], [7.526, 9.23, 22.224], [2.272, 2.23, 22.216], [2.427, 4.373, 15.276], [6.084, 2.229, 23.744], [2.796, 5.628, 20.086], [8.111, 5.632, 15.936], [2.822, 0.132, 17.741], [4.937, 0.478, 23.316], [10.19, 3.978, 23.322], [0.956, 2.408, 18.317], [2.352, 2.221, 20.05], [1.159, 7.478, 21.93], [6.411, 7.48, 21.933], [3.685, 3.785, 19.56], [4.938, 3.978, 23.317], [6.084, 5.728, 23.745], [4.863, 1.963, 19.639], [6.356, 5.633, 17.504], [7.695, 4.103, 18.075], [7.524, 2.23, 22.223], [3.643, 2.227, 23.686], [3.645, 5.73, 23.688], [0.838, 5.727, 23.742], [10.19, 7.478, 23.322], [5.167, 6.475, 18.793], [9.12, 3.961, 16.481], [3.687, 7.474, 21.731], [2.18, 8.636, 13.783], [7.981, 5.73, 20.127], [8.935, 3.977, 21.74], [7.525, 5.729, 22.225], [6.084, 9.231, 23.744], [3.739, 0.292, 19.67], [10.096, 7.954, 18.424], [8.971, 0.743, 15.909], [-0.126, 2.299, 16.594], [4.575, 1.343, 11.804], [10.532, 9.245, 13.71], [6.641, 3.962, 14.289], [4.82, 9.236, 19.5], [2.6, 3.506, 17.894], [8.082, 0.586, 17.896], [10.335, 1.468, 13.761], [4.845, 1.5, 16.807], [6.46, 2.127, 18.132], [2.233, 6.346, 14.372], [9.062, 7.737, 16.225], [3.899, 9.907, 15.344], [5.324, 5.184, 15.859], [4.556, 9.277, 12.744], [7.726, 2.241, 20.059], [2.0, 2.695, 13.858], [7.746, 2.197, 13.359], [2.571, 1.788, 15.776]]}, "run_times": ["melt and quench of 2 cells with the learned potential PET-MAD, 64 runs (164 atoms): 2,312 to 5,777 s each on 4 vCPUs (AMD EPYC, Intel Xeon).", "r²SCAN relaxation in VASP, 128 runs (164 atoms): 1,114 to 4,416 s each on 16 vCPUs (AMD EPYC, Intel Xeon).", "HSE06 single point in VASP, 4 runs (164 atoms): 1,417 to 2,151 s each on 16 vCPUs (AMD EPYC)."]}